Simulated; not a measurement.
{"fragment": "BCl", "formula": "BCl", "face": "W(110)", "about": "Part of a network of reactions for the thermal atomic layer deposition of W on itself. The slab was cut from the crystal at rev-vdW-DF2's lattice (a = 3.172 Å), and is 6.7 Å thick, with its lowest 50% of atoms held. In rev-vdW-DF2's tests of this slab with Cl, CO and an adatom, a finer k-mesh than the energies' moved an energy of adsorption by up to 0.04 eV (2.1%), a wider cell (where the site was the same) by 0.010 eV (0.5%), and more held layers by 0.02 eV (0.8%), where the percentages are of those energies' mean size.", "method": "Plane-wave PAW DFT. rev-vdW-DF2 made the structures and vibrations, from starts that learned potentials proposed, and r²SCAN+rVV10, optB88-vdW and RPBE are single points on those structures. optB88-vdW is close kin to rev-vdW-DF2, so their agreement shows little, and RPBE has no dispersion, so it binds large fragments too weakly. A star marks what is adsorbed. Each fragment is alone in its cell on a clean face, where a film that grows is crowded and rough. Energies are electronic, with no zero-point energy unless they say so. The slab is W64, with its lowest 32 atoms held, in a cell of 1.14 nm² by 22.5 Å, with a dipole correction. Its k-mesh is 3×3 for structures and 3×3 for energies, which are extrapolated from a Gaussian smearing of 0.2 eV. Each energy had a search for lower electronic states. rev-vdW-DF2's also tested for a magnet, and the other methods have spin only where it found one. Free molecules and solids were relaxed in rev-vdW-DF2 too, in cells and meshes of their own, and each method has one cutoff for them and the slab. Atoms count as bonded within 1.22 times the sum of their covalent radii plus 0.1 Å, and hollows of different stacking aren't told apart. Wavenumbers are with the slab held still, so by the reduced mass the stretch of a bond to one of its atoms is too low, by up to about half where that atom is much the lighter.", "search": "The learned potential PET-MAD relaxed 40 starts, which were made by docking it at random sites. It then tried 16 changes to the lowest. Another learned potential relaxed 48 more starts. DFT relaxed 3 of the proposed structures.", "known_errors": ["Against 9 binding energies of H, O and small molecules on Ru, Rh and Ir, derived from measurements, the mean absolute error was 0.33 eV (29% of the mean size) in rev-vdW-DF2, 0.49 (43%) in r²SCAN+rVV10, 0.33 (29%) in optB88-vdW and 0.29 (25%) in RPBE. In rev-vdW-DF2, all of them were too strong. RPBE's error is mostly that of NH₃ and two alkanes, which it binds too weakly or not at all. In rev-vdW-DF2, 7 differences between them of over 0.2 eV (0.61 on average) were 25% off, and 100% had the right sign. So rev-vdW-DF2 missed our pass mark (0.2 eV and 25%, with differences under 50% off and 85% right in sign). Trends between faces are barely tested. No measured case had a halogen, a precursor or a large ligand, or was on Mo or a compound.", "A random 75 early fragments were searched again, about three times as hard and from another seed. In rev-vdW-DF2 that found a state over 0.1 eV lower (3% of a mean formation energy) in 6 of them, by at most 0.8 eV. The larger ones among them had had about 50 to 65 starts on PET-MAD, where later ones have 112."], "formation_energy_eV": {"reaction": "BH3(g) + HCl(g) → BCl* + 2 H2(g)", "rev-vdW-DF2": -2.63, "r²SCAN+rVV10": -2.8, "optB88-vdW": -2.52, "RPBE": -2.2, "range": "0.60 eV, 24% of their mean size (0.28 eV without RPBE)", "signs": "agree"}, "in_rev-vdW-DF2": {"bonded": "B to 4 W", "bonds_to_the_slab_Å": {"B1–W(s)": [2.21, 2.21, 2.59, 2.59]}, "own_bonds_Å": {"B1–Cl2": 1.77}, "bader_charge_e": -0.64, "bader_charges_e": {"B1": 0.04, "Cl2": -0.68}, "work_function_eV": {"clean": 5.02, "with_it": 5.27}, "d_band_centre_of_the_bonded_atoms_when_clean_eV": 0.0, "largest_move_of_a_slab_atom_Å": 0.08, "wavenumbers_cm-1": "54 56 227 237 417 827", "structure_Å": "B1 0.00 0.00 1.46; Cl2 0.00 0.00 3.23; W(s) -0.96 -1.36 0.00; W(s) -1.78 1.26 0.06; W(s) 1.78 -1.26 0.06; W(s) 0.96 1.35 0.00"}, "run_times": ["a search for a fragment's poses with the learned potential PET-MAD (66 atoms): 130 s on 16 vCPUs (Intel Xeon).", "relaxations with a learned potential, and not DFT (66 atoms): 4 s on one shared H100.", "rev-vdW-DF2 relaxation of a slab, 4 runs (64 to 66 atoms): 78 to 483 s each on 16 vCPUs (AMD EPYC, Intel Xeon).", "rev-vdW-DF2 single point on a slab, with a search for lower electronic states, 3 runs (64 to 66 atoms): 35 to 337 s each on 16 vCPUs (AMD EPYC).", "r²SCAN+rVV10 single point on a slab, with a search for lower electronic states, 2 runs (64 to 66 atoms): 183 to 196 s each on 16 vCPUs (AMD EPYC, Intel Xeon).", "optB88-vdW single point on a slab, with a search for lower electronic states, 2 runs (64 to 66 atoms): 55 to 75 s each on 16 vCPUs (AMD EPYC).", "RPBE single point on a slab, with a search for lower electronic states, 2 runs (64 to 66 atoms): 32 to 36 s each on 16 vCPUs (AMD EPYC).", "rev-vdW-DF2 force constants of an adsorbate by finite differences in the DFT code (66 atoms): 304 s on 16 vCPUs (AMD EPYC)."]}